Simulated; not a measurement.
{"formula": "Ta4AlC3", "space_group": "P6_3/mmc", "property": "formation and cohesive energy", "units": {"formation energy": "eV per atom", "cohesive energy": "eV per atom"}, "notes": ["The measured volume is a single paper's, mostly at room temperature, and other papers' can differ from it by 1 or 2%.", "These energies are for 0 K, without zero-point motion, and without spin–orbit coupling unless their method names it.", "The starting structure is a measured one from the Crystallography Open Database, with 16 atoms in the primitive cell.", "Two forms have this group. This is α, of the Ti₄AlN₃ type, and β is calculated apart.", "A method without structure_from relaxed the crystal itself. Its time sums all of its runs on this crystal, with any search of magnetic orders. A method with structure_from starts from that ground state, whose runs its time leaves out, and so does one with relaxed_again_from, which then relaxes the crystal by its own method. Runs on elements and free atoms, which many crystals share, are mostly left out too. Machines differ, so like runs' times can differ severalfold. K-points are counted before symmetry."], "calculated": {"the local density approximation": [{"method": "LDA", "program": "our DFT code", "notes": ["Its PAW files were made for PBE, and in tests two programs' LDA formation energies typically differed by 0.01 eV per atom, and by 0.02 in oxides."], "values": {"formation energy": -0.661}, "volume_above_measured_percent": -2.1, "vCPU_hours": 0.19, "longest_run": "Our DFT code, LDA single point (16 atoms, 242 k-points, spin-polarised, light settings): 28 s on 4 vCPUs (Intel Xeon)"}], "GGAs": [{"method": "BLYP", "program": "our DFT code", "values": {"formation energy": -0.521}, "volume_above_measured_percent": 5.4, "vCPU_hours": 0.17, "longest_run": "Our DFT code, BLYP single point (16 atoms, 242 k-points, spin-polarised, light settings): 20 s on 4 vCPUs (AMD EPYC)"}, {"method": "PBE", "program": "our DFT code", "values": {"formation energy": -0.586}, "volume_above_measured_percent": 2.2, "vCPU_hours": 0.14, "longest_run": "Our DFT code, PBE single point (16 atoms, 242 k-points, spin-polarised, light settings): 14 s on 4 vCPUs (AMD EPYC)"}, {"method": "PBEsol", "program": "our DFT code", "values": {"formation energy": -0.65}, "volume_above_measured_percent": -0.2, "vCPU_hours": 0.2, "longest_run": "Our DFT code, PBEsol relaxation (16 atoms, 288 k-points, 7 steps): 23 s on 16 vCPUs (Intel Xeon)"}, {"method": "revPBE", "program": "our DFT code", "values": {"formation energy": -0.563}, "volume_above_measured_percent": 3.3, "vCPU_hours": 0.14, "longest_run": "Our DFT code, revPBE single point (16 atoms, 242 k-points, spin-polarised, light settings): 18 s on 4 vCPUs (Intel Xeon)"}, {"method": "RPBE", "program": "our DFT code", "values": {"formation energy": -0.555}, "volume_above_measured_percent": 3.7, "vCPU_hours": 0.15, "longest_run": "Our DFT code, RPBE single point (16 atoms, 242 k-points, spin-polarised, light settings): 30 s on 4 vCPUs (Intel Xeon)"}], "GGAs with dispersion forces": [{"method": "BEEF-vdW", "program": "VASP 6.6.1", "values": {"formation energy": -0.565}, "volume_above_measured_percent": 2.1}, {"method": "optB86b-vdW", "program": "VASP 6.6.1", "values": {"formation energy": -0.643}, "volume_above_measured_percent": 1.1}, {"method": "optB88-vdW", "program": "VASP 6.6.1", "values": {"formation energy": -0.621}, "volume_above_measured_percent": 2.2}, {"method": "PBE+D3", "program": "our DFT code", "values": {"formation energy": -0.62}, "volume_above_measured_percent": -0.3, "vCPU_hours": 0.14, "longest_run": "Our DFT code, PBE+D3 single point (16 atoms, 242 k-points, spin-polarised, light settings): 15 s on 4 vCPUs (Intel Xeon)"}, {"method": "rev-vdW-DF2", "program": "VASP 6.6.1", "values": {"formation energy": -0.637}, "volume_above_measured_percent": 1.1}, {"method": "revPBE+D3", "program": "our DFT code", "values": {"formation energy": -0.638}, "volume_above_measured_percent": -1.3, "vCPU_hours": 0.17, "longest_run": "Our DFT code, revPBE+D3 relaxation (16 atoms, 288 k-points, 6 steps): 19 s on 16 vCPUs (Intel Xeon)"}, {"method": "rVV10", "program": "VASP 6.6.1", "values": {"formation energy": -0.496}, "volume_above_measured_percent": 3.9}, {"method": "vdW-DF-cx", "program": "VASP 6.6.1", "values": {"formation energy": -0.664}, "volume_above_measured_percent": 0.4}, {"method": "vdW-DF2", "program": "VASP 6.6.1", "values": {"formation energy": -0.446}, "volume_above_measured_percent": 7.2}, {"method": "vdW-DF3-opt2", "program": "VASP 6.6.1", "values": {"formation energy": -0.641}, "volume_above_measured_percent": 1.0}], "meta-GGAs": [{"method": "LAK", "program": "VASP 6.6.1", "values": {"formation energy": -0.595}, "volume_above_measured_percent": 2.7}, {"method": "MS2", "program": "VASP 6.6.1", "values": {"formation energy": -0.567}, "volume_above_measured_percent": -0.1}, {"method": "OFR2", "program": "VASP 6.6.1", "notes": ["In our tests this functional took one or more elements, which it isn't run on, to energies that seem too low by over 0.1 eV per atom. A compound could do the same."], "values": {"formation energy": -0.644}, "volume_above_measured_percent": 0.5}, {"method": "revTPSS", "program": "VASP 6.6.1", "notes": ["In our tests this functional took one or more elements, which it isn't run on, to energies that seem too low by over 0.1 eV per atom. A compound could do the same."], "values": {"formation energy": -0.664}, "volume_above_measured_percent": 0.1}, {"method": "r²SCAN", "program": "our DFT code", "values": {"formation energy": -0.658, "cohesive energy": 7.94}, "volume_above_measured_percent": 1.1, "vCPU_hours": 0.41, "longest_run": "Our DFT code, r²SCAN single point (16 atoms, 242 k-points, spin-polarised, light settings): 54 s on 4 vCPUs (AMD EPYC)"}, {"method": "r²SCAN", "program": "VASP 6.6.1", "values": {"formation energy": -0.651, "cohesive energy": 7.9}, "volume_above_measured_percent": 1.0}, {"method": "r²SCAN+D3", "program": "our DFT code", "values": {"formation energy": -0.671}, "volume_above_measured_percent": 0.0, "vCPU_hours": 0.29, "longest_run": "Our DFT code, r²SCAN+D3 single point (16 atoms, 242 k-points, spin-polarised, light settings): 33 s on 4 vCPUs (AMD EPYC)"}, {"method": "r²SCAN+D4", "program": "our DFT code", "values": {"formation energy": -0.668}, "volume_above_measured_percent": 0.6, "vCPU_hours": 0.34, "longest_run": "Our DFT code, r²SCAN+D4 relaxation (16 atoms, 288 k-points, 8 steps): 35 s on 16 vCPUs (Intel Xeon)"}, {"method": "r²SCAN+rVV10", "program": "our DFT code", "values": {"formation energy": -0.678, "cohesive energy": 8.21}, "volume_above_measured_percent": 0.5, "vCPU_hours": 0.43, "longest_run": "Our DFT code, r²SCAN+rVV10 relaxation (16 atoms, 288 k-points, 6 steps): 32 s on 16 vCPUs (Intel Xeon)"}, {"method": "r²SCAN-L", "program": "VASP 6.6.1", "notes": ["In our tests this functional took one or more elements, which it isn't run on, to energies that seem too low by over 0.1 eV per atom. A compound could do the same."], "values": {"formation energy": -0.589}, "volume_above_measured_percent": 1.8}, {"method": "SCAN", "program": "VASP 6.6.1", "values": {"formation energy": -0.58}, "volume_above_measured_percent": -0.3}, {"method": "r²SCAN+rVV10, corrected for spin–orbit coupling", "program": "our DFT code", "structure_from": "r²SCAN+rVV10", "spin_orbit_shift_from": {"formation energy": "r²SCAN+rVV10+SOC in our DFT code"}, "values": {"formation energy": -0.675}, "vCPU_hours": 0.41, "longest_run": "Our DFT code, r²SCAN+rVV10+SOC single point with density of states (16 atoms, 162 k-points, 1,296-point k-mesh for the density of states): 92 s on 16 vCPUs (AMD EPYC)"}, {"method": "r²SCAN, corrected for spin–orbit coupling", "program": "our DFT code", "structure_from": "r²SCAN", "spin_orbit_shift_from": {"formation energy": "r²SCAN+SOC in our DFT code"}, "values": {"formation energy": -0.655}, "vCPU_hours": 0.67, "longest_run": "Our DFT code, r²SCAN+SOC single point with density of states (16 atoms, 162 k-points, 1,296-point k-mesh for the density of states): 2.5 min on 16 vCPUs (Intel Xeon)"}], "hybrid functionals": [{"method": "B3LYP", "program": "our DFT code", "values": {"formation energy": -0.627}, "volume_above_measured_percent": 3.1, "vCPU_hours": 2.6, "longest_run": "Our DFT code, B3LYP relaxation (16 atoms, 64 k-points, 6 steps): 3.9 min on 16 vCPUs (Intel Xeon)"}, {"method": "HSE06", "program": "our DFT code", "values": {"formation energy": -0.704}, "volume_above_measured_percent": 0.5, "vCPU_hours": 1.8, "longest_run": "Our DFT code, HSE06 relaxation (16 atoms, 64 k-points, 5 steps): 2.6 min on 16 vCPUs (Intel Xeon)"}, {"method": "HSE06+D3", "program": "our DFT code", "values": {"formation energy": -0.731}, "volume_above_measured_percent": -2.7, "vCPU_hours": 1.7, "longest_run": "Our DFT code, HSE06+D3 relaxation (16 atoms, 64 k-points, 7 steps): 3.0 min on 16 vCPUs (AMD EPYC)"}, {"method": "HSEsol", "program": "our DFT code", "values": {"formation energy": -0.74}, "volume_above_measured_percent": -1.1, "vCPU_hours": 1.9, "longest_run": "Our DFT code, HSEsol single point (16 atoms, 64 k-points, spin-polarised): 2.0 min on 16 vCPUs (AMD EPYC)"}, {"method": "PBE0", "program": "our DFT code", "values": {"formation energy": -0.718}, "volume_above_measured_percent": 0.4, "vCPU_hours": 1.7, "longest_run": "Our DFT code, PBE0 relaxation (16 atoms, 64 k-points, 6 steps): 1.8 min on 16 vCPUs (AMD EPYC)"}, {"method": "r²SCAN0", "program": "our DFT code", "values": {"formation energy": -0.745}, "volume_above_measured_percent": -0.1, "vCPU_hours": 3.8, "longest_run": "Our DFT code, r²SCAN0 single point (16 atoms, 64 k-points, spin-polarised): 4.2 min on 16 vCPUs (AMD EPYC)"}, {"method": "r²SCANh", "program": "our DFT code", "values": {"formation energy": -0.693}, "volume_above_measured_percent": 0.6, "vCPU_hours": 1.7, "longest_run": "Our DFT code, r²SCANh single point (16 atoms, 64 k-points, spin-polarised): 2.0 min on 16 vCPUs (AMD EPYC)"}, {"method": "HSE06, corrected for spin–orbit coupling", "program": "our DFT code", "structure_from": "HSE06", "spin_orbit_shift_from": {"formation energy": "r²SCAN+SOC in our DFT code"}, "values": {"formation energy": -0.701}, "vCPU_hours": 0.3, "longest_run": "Our DFT code, r²SCAN+SOC single point with density of states (16 atoms, 162 k-points, 1,296-point k-mesh for the density of states): 67 s on 16 vCPUs (AMD EPYC)"}]}, "without_a_value": [{"methods": ["AM05 in VASP"], "why": "It ran, and gave no value of this that we count. Its report says: Elemental C couldn't be calculated in AM05, so there is no formation energy."}]}